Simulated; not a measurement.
{"formula": "W3Al4Ge2", "space_group": "C2", "property": "Bader charges", "method": {"name": "r²SCAN, with Bader's analysis of the density", "program": "our DFT code", "known_error": "In our tests on over 100 crystals, our DFT code's and VASP's mean charges of an element differed by 0.01 e in the median, and by about 0.3 e at most, in perchlorates, where our DFT code's match a calculation with all the electrons."}, "notes": ["Sites are numbered by element in the order of the structure's list, and are given only where an element's atoms differ by 0.05 e or more.", "A Bader charge is not an oxidation state: in a salt it's usually smaller, and in an alloy it also counts how the atoms share the space.", "Our own script averages the atoms' charges, and gives any maximum of the density on a bond between two like atoms of a non-metal or metalloid to those atoms.", "Electrons between the atoms, as in an electride, count as an atom's unless the density has a maximum there.", "The values leave out spin–orbit coupling."], "structure": {"cell": {"a": 4.826, "b": 8.36, "c": 6.69, "beta": 90.14}, "sites": [["W", "2a", 0, 0, 0], ["W", "4c", 0.2265, 0.7728, 0.6594], ["Al", "2a", 0, 0.3332, 0], ["Al", "2a", 0, 0.666, 0], ["Al", "4c", 0.2363, 0.1026, 0.6691], ["Ge", "4c", 0.2287, 0.44, 0.6705]], "relaxed_in": "r²SCAN", "starting_structure": "a calculated one from the Materials Project"}, "values": {"mean_charges_e": {"W": -1.54, "Al": 1.59, "Ge": -0.86}, "charges_of_unlike_sites_e": {"W1": -2.01, "W2": -1.31, "Al1": 1.54, "Al2": 1.57, "Al3": 1.62}, "mean_basin_volumes_Å3": {"W": 23.7, "Al": 7.2, "Ge": 17.4}}, "ground_state": {"method": "r²SCAN", "program": "our DFT code", "energy_above_hull_meV_per_atom": 39, "magnetic_order": "none"}, "run_times": {"this_property": ["Our DFT code, r²SCAN single point with Bader charges (9 atoms, 600 k-points): 25 s on 16 vCPUs (AMD EPYC)."]}}